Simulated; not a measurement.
{"formula": "LaFeP", "space_group": "P4/nmm", "property": "one free layer's structure and bands, and the energy to peel it off the crystal", "method": {"name": "r²SCAN+rVV10", "program": "dft", "known_error": "Layers with moments or a Hubbard U are all but untested against measurement, and in our tests of r²SCAN+rVV10 on others its exfoliation energies lay within the wide scatter of measurements for three crystals and 35% under the one measurement for a fourth, and of gapless layers only graphene has been compared, whose work function it put 0.3 eV too low."}, "notes": ["The layer's values leave out spin–orbit coupling.", "The free layer keeps the order of spins that it has within the crystal, and no other was tried.", "r²SCAN can give a metal moments that the real one lacks, so the layer's may be false, and so may the bands that it has with them.", "The layer was relaxed with about 14 Å of vacuum between its images, keeping its symmetry, and wasn't tested for distortions or unstable vibrations. Its cell is converged to about 0.3% by its stress, with any steps made between relaxations in fixed cells.", "The space group and the ground state are the bulk crystal's, as are the sizes of the errors in the later notes, though their warnings about the method hold for the layer too.", "The remaining notes are on the crystal's structure and ground state.", "In square sheets of Fe in tetrahedra, r²SCAN gives moments that are too large, and often a gap. Real crystals with such sheets are mostly metals, with smaller moments or, as in FeSe and LiFeAs, no magnetic order."], "caution": "Some of these results are doubtful; see the notes after them.", "values": {"exfoliation_energy_meV_per_Å2": 63.0, "exfoliation_energy_meV_per_atom": 154, "layer_band_gap_eV": 0.0, "layer_work_function_eV": 2.87, "layer_magnetic_order": "antiferromagnetic", "layer_thickness_between_outermost_nuclei_Å": 4.78, "layer_strain_when_freed_percent": -0.3, "layer_spacing_in_the_crystal_Å": 8.37, "shortest_contact_between_layers_Å": 4.42}, "structure": {"free_layer": {"layer_group_in_its_standard_setting": "p4/nmm", "cell": {"a": 3.815, "b": 3.815, "gamma": 90.0}, "columns": ["element", "x", "y", "height_Å", "moment_within_its_sphere_μB"], "atoms": [["La", 0.5, 0.5, -2.389, 0.0], ["La", 0.0, 0.0, 2.389, 0.0], ["Fe", 0.0, 0.5, 0.0, -0.69], ["Fe", 0.5, 0.0, 0.0, 0.69], ["P", 0.0, 0.0, -1.143, 0.0], ["P", 0.5, 0.5, 1.143, 0.0]], "relaxed_in": "r²SCAN+rVV10"}, "bulk_crystal": {"origin_choice": 2, "cell": {"a": 3.827, "c": 8.367}, "sites": [["La", "2c", 0.25, 0.25, 0.2908], ["Fe", "2a", 0.75, 0.25, 0], ["P", "2c", 0.25, 0.25, 0.8648]], "relaxed_in": "r²SCAN+rVV10", "starting_structure": "a calculated one from the Alexandria database"}}, "ground_state": {"method": "r²SCAN+rVV10", "program": "dft", "energy_above_hull_meV_per_atom": 318, "magnetic_order": "antiferromagnetic"}, "notes_on_the_results": {"notes": ["Those differ slightly, which adds to the error of any difference between the runs, and can by itself fail a check.", "The shortest contact between the crystal's layers is La–La, which may be partly a chemical bond, unlike those in the van der Waals crystals of our tests.", "The remaining notes are on the crystal's structure and ground state.", "DFT often gives a metal weak moments that the real one lacks, so this one's may not be real."]}, "run_times": {"this_property": ["r²SCAN+rVV10 single point, 2 runs (6 atoms, 1,800 k-points, spin-polarised): 26 to 75 s each on 16 vCPUs (AMD EPYC).", "r²SCAN+rVV10 single point, 2 runs (6 atoms, 225 k-points, spin-polarised, cell with vacuum): 2.1 to 2.5 min each on 4 vCPUs (AMD EPYC).", "r²SCAN+rVV10 relaxation in a fixed cell, 3 runs (6 atoms, 225 k-points, spin-polarised, cell with vacuum): from 88 s (4 steps) to 2.3 min (6 steps) on 16 vCPUs (AMD EPYC), summing to 5.5 min.", "r²SCAN+rVV10 single point with band energies (6 atoms, 225 k-points, bands at 111 k-points, spin-polarised, cell with vacuum): 50 s on 16 vCPUs (AMD EPYC).", "Together these used 2.4 vCPU-hours."]}}